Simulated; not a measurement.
{"formula": "ZnTiTeO6", "space_group": "P-31c", "property": "orbital make-up of the electronic states", "method": {"name": "r²SCAN, with Löwdin's projections of the states", "program": "our DFT code", "known_error": "In our tests on 61 crystals, our DFT code and VASP agreed within 0.05 eV on a centre and 1 point on a share nine times in ten, but another choice of orbitals often changes a share by 10 to 60% of itself, and typically moves a centre by 0.1 eV, or by 0.3 for an early metal's d and 0.7 for a metal's p."}, "notes": ["Our DFT code projects the states on free atoms' orbitals, made orthogonal by Löwdin's method, and our own script averages over energy, so counts and shares are approximate.", "A shell's centre is the mean energy of the middle 80% of its filled states, over all its element's atoms, and its marks are the means around their 10% and 90% points. Its count includes its share of the bonds, so a formally empty shell has one too.", "What a shell has below the lowest energy that is counted, as in the 2s bands of N, O and F, is left out, so its count can be short.", "In our tests against measurement (in arXiv:1505.05245 and arXiv:2007.11150), r²SCAN put the d states of Zn and Cd 1.6 to 3.2 eV too high.", "Energies are from the valence-band top, and states are counted down to −12 eV, or −17 for Zn 3d and Te 5s. A shell may have gaps between its marks, so its centre is a mean and needn't be a level. Weight in a distant band can pull a mark far out, and the centre too.", "The shares of the highest filled and the lowest empty state are means over any states that are degenerate with them. Those within 0.3 eV can differ, since a flatter band nearby can outweigh that state.", "The rest of the states lies in shells that aren't named, such as most elements' outer s, or in no orbital, as between the atoms. Most metals' empty p shells aren't projected on, so their neighbours' counts and shares take in part of that weight.", "These states are calculated without spin–orbit coupling, which would split Te 5p.", "The remaining notes are on the crystal's structure and ground state.", "The gap in r²SCAN is typically 20 to 30% too narrow, by our tests."], "values": {"filled_shells": {"Zn 3d": {"electrons_per_atom": 10.0, "centre_eV": -3.96, "lower_mark_eV": -4.8, "upper_mark_eV": -2.2}, "Ti 3d": {"electrons_per_atom": 1.9, "centre_eV": -2.99, "lower_mark_eV": -5.6, "upper_mark_eV": -1.0}, "Te 5s": {"electrons_per_atom": 0.7, "centre_eV": -9.19, "lower_mark_eV": -9.4, "upper_mark_eV": -7.3}, "Te 5p": {"electrons_per_atom": 1.2, "centre_eV": -5.28, "lower_mark_eV": -6.0, "upper_mark_eV": -3.2}, "O 2p": {"electrons_per_atom": 5.0, "centre_eV": -2.38, "lower_mark_eV": -5.5, "upper_mark_eV": -0.4}}, "shares_within_0.3_eV_of_the_valence_band_top_percent": {"O 2p": 95, "Zn 3d": 2, "Ti 3d": 1, "the rest": 1}, "shares_within_0.3_eV_of_the_conduction_band_bottom_percent": {"Ti 3d": 61, "O 2p": 17, "Te 5s": 13, "the rest": 9}, "shares_of_the_highest_filled_state_percent": {"O 2p": 94, "Zn 3d": 4, "the rest": 1}, "shares_of_the_lowest_empty_state_percent": {"Ti 3d": 65, "Te 5s": 14, "O 2p": 12, "the rest": 8}}, "structure": {"cell": {"a": 5.08, "c": 8.959}, "sites": [["Zn", "2b", 0, 0, 0], ["Ti", "2c", "1/3", "2/3", 0.25], ["Te", "2d", "2/3", "1/3", 0.25], ["O", "12i", 0.0056, 0.3578, 0.6334]], "relaxed_in": "r²SCAN", "starting_structure": "a calculated one from the Alexandria database"}, "ground_state": {"method": "r²SCAN", "program": "our DFT code", "energy_above_hull_meV_per_atom": 44, "magnetic_order": "none"}, "run_times": {"this_property": ["Our DFT code, r²SCAN single point with density of states (18 atoms, 108 k-points, 1,183-point k-mesh for the density of states): 15 s on 16 vCPUs (AMD EPYC)."]}}